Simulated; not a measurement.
{"formula": "FrPdF5", "space_group": "Imma", "property": "relaxed structure and formation energy", "method": {"name": "r²SCAN", "program": "dft", "known_error": "On oxides and halides in our tests, it missed measured formation enthalpies by 0.07 eV per atom and volumes by 1% on average."}, "notes": ["The values with spin–orbit coupling rest on a further run, with no atom moved. All the others leave it out.", "The hull is built from a list of measured and predicted phases of these elements, in the same method. Most of those were relaxed by a learned potential and then loosely by DFT, which in a few left the potential's cell as it was.", "A label such as F1 counts that element's sites, in the structure's order.", "Our list of phases has no other structure of this formula, so none was compared.", "Nearly all the compounds of Fr from which the hull is built are copies of like elements' compounds, so a missing competing phase is likelier than usual.", "Francium has no stable isotope, so this crystal is radioactive."], "caution": "Some of these results are doubtful; see the notes after them.", "values": {"formation_energy_eV_per_atom": -1.93, "energy_above_hull_meV_per_atom": 48, "band_gap_eV": 0.45, "gap_is_direct": false, "least_direct_gap_eV": 0.48, "density_g_per_cm3": 5.07, "volume_Å3_per_atom": 19.86, "magnetic_order": "none", "formation_energy_with_spin_orbit_eV_per_atom": -1.936, "band_gap_with_spin_orbit_eV": 0.46, "least_direct_gap_with_spin_orbit_eV": 0.51, "dimensions_of_bonding": 3, "is_polar": false, "nearest_neighbours_Å": {"Pd–F": 1.9, "Fr–F": 3.03}, "neighbours": {"Fr": "9 F at 3.03 to 3.41 Å", "Pd": "6 F (2 at 1.90, 2 at 1.91 and 2 at 1.98 Å) [PdF₆ octahedron, angles 85 to 95°]", "F1": "2 Pd at 1.98 Å (145° apart) and 1 Fr at 3.41 Å", "F2": "1 Pd at 1.91 Å and 2 Fr at 3.08 Å", "F3": "1 Pd at 1.90 Å and 2 Fr at 3.03 and 3.13 Å"}, "shortest_distances_of_other_pairs_Å": {"Pd–Pd": 3.78, "Fr–Fr": 3.81}, "lowest_mixture_of_other_formulas": [{"formula": "Fr2PdF6", "space_group": "Fm-3m", "share_of_atoms": 0.643, "formation_energy_eV_per_atom": -2.32, "structure_is_by_analogy": true}, {"formula": "PdF4", "space_group": "I4_1md", "share_of_atoms": 0.357, "formation_energy_eV_per_atom": -1.362, "structure_is_from": "the Materials Project"}], "energy_above_that_mixture_meV_per_atom": 48}, "structure": {"cell": {"a": 7.56, "b": 8.652, "c": 8.501}, "sites": [["Fr", "4e", 0, 0.25, 0.7206], ["Pd", "4c", 0.25, 0.25, 0.25], ["F", "4e", 0, 0.25, 0.3191], ["F", "8g", 0.25, 0.0298, 0.25], ["F", "8i", 0.1982, 0.25, 0.0308]], "relaxed_in": "r²SCAN", "before_relaxation": {"source": "a guess, made by putting other elements into another crystal's structure, with its cell estimated from like compounds, by learned potentials and a fit to DFT's volumes", "space_group": "Imma", "cell": {"a": 7.708, "b": 8.541, "c": 8.434}, "sites": [["Fr", "4e", 0, 0.25, 0.7167], ["Pd", "4c", 0.25, 0.25, 0.25], ["F", "4e", 0, 0.25, 0.3206], ["F", "8g", 0.25, 0.0237, 0.25], ["F", "8i", 0.197, 0.25, 0.0261]]}}, "notes_on_the_results": {"notes": ["DFT reaches this structure both by itself and after a learned potential has taken the relaxation's first steps. No distortion of lower symmetry was looked for, except any that an order of spins or orbitals brings, so the crystal may be unstable against one.", "With a gap as narrow as this crystal's, r²SCAN can put the wrong valley lowest, as it does in Ge.", "Through its 6 F, Pd shares corners with 2 Pd (Pd–F–Pd 145°). That count leaves out Fr.", "The formation energy is relative to bcc Fr (a calculated form, as the solid has never been made), fcc Pd (ferromagnetic in r²SCAN, unlike the real metal; the moments lower that metal by about 10 meV per Pd atom) and F₂ molecules.", "The relaxed crystal is itself among the listed phases, one built by analogy with a form of CsPdF₅.", "No moments survive from a start with parallel spins.", "The band gap is indirect, from Γ to a point near k = (0, 0, 0.44). The least direct gap lies at Γ. Here k is in the reciprocal axes of the conventional cell.", "In r²SCAN, a gap as narrow as this crystal's is often half the real one, or less."]}, "run_times": {"relaxation_and_ground_state": ["The learned potential PET-MAD, first guess at the structure, which DFT may not use (14 atoms): 12 s on 4 vCPUs (Intel Xeon).", "r²SCAN single point, 6 runs (14 atoms): from 21 s (45 k-points) to 41 s (32 k-points, spin-polarised) on 4 vCPUs (Intel Xeon), summing to 3.3 min.", "r²SCAN relaxation (14 atoms, 192 k-points, 7 steps): 39 s on 16 vCPUs (AMD EPYC).", "r²SCAN relaxation (14 atoms, 32 k-points, 4 steps): 42 s on 4 vCPUs (Intel Xeon).", "r²SCAN single point with band energies (14 atoms, 96 k-points, bands at 108 k-points): 14 s on 16 vCPUs (Intel Xeon).", "r²SCAN single point with band energies (14 atoms, 96 k-points, bands at 11 k-points): 40 s on 4 vCPUs (Intel Xeon).", "r²SCAN+SOC single point with band energies (14 atoms, 45 k-points, bands at 11 k-points): 55 s on 16 vCPUs (Intel Xeon).", "Together these used 48 vCPU-minutes."]}}